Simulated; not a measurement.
{"material": "amorphous Sn₆₉Ga₃₁ oxide", "family": "amorphous oxide semiconductors", "design": {"base": "Sn", "second": "Ga", "second_percent": 31, "third": null, "third_percent": 0, "fourth": null, "fourth_percent": 0}, "nominal_atomic_percent": {"Ga": 10.9, "O": 64.85, "Sn": 24.25}, "method": "One cell of this glass, which learned potentials quenched from the melt and DFT then relaxed. One cell's values scatter about the glass's. Springs kept the hot anions from pairing. So fast a quench leaves more disorder than a real glass has, and the composition may really crystallise or unmix. VASP then calculated the cells in r²SCAN+rVV10 at one k-point, without spin. A cell counts as relaxed if no force is over 0.15 eV/Å. A learned potential proposes how the ions follow a strain or a field, and directions in which it slides are pinned. That can leave one cell's modulus a fifth too high. The moduli are Voigt's averages, an upper bound. Neighbours are counted within 1.32 times the cation's usual distance to its three nearest anions, and their means are over the cations. The mean bond length averages each kind of bond's median. The formation energy is from the elements' crystals and molecules, whose runs had their own cutoff and k-meshes, with no correction. The electrons' responses are plain r²SCAN's. The spectrum is of independent electrons on a finer mesh, with the empty bands raised by HSE06's shift. Tauc's line is fitted where α is 30,000 to 200,000 per cm, and no gap is given where it ends well below the cells' lowest transitions. The index is at 633 nm, from ε∞ in a finite field, with that spectrum's dispersion.", "check_against_measurements": {"summary": "Against measurements on dense films and bulk glasses of oxides and oxynitrides, this method's mean error, and its root-mean-square error in a change, were: density 1% low and 5% (45 cases); Young's modulus 18% low and 21% (29 cases); index 1% high and 3% (34 cases); dielectric constant κ 3% low and 37% (76 cases); Tauc gap 13% low and 23% (31 cases, and 1 with no value). Over amorphous materials of all sorts, they were 1% high and 2% for 50 bond lengths, and 1% high and 13% for 53 coordination numbers. No formation energy or thermal conductivity was compared.", "properties": {"density": {"bar": "met", "least_change_taken_as_resolved": "12%"}, "Young's modulus": {"bar": "missed, with an error in a change of 21% (23% among films), against a bar of 11% and 64% for predicting no change", "least_change_taken_as_resolved": "26%"}, "refractive index": {"bar": "missed, with an error in a change of 4.1% among films, against a bar of 3.5% and 19% for predicting no change", "least_change_taken_as_resolved": "7%"}, "dielectric constant κ": {"bar": "missed, with an error in a change of 37% (45% among films), against a bar of 15% and 90% for predicting no change", "least_change_taken_as_resolved": "57%"}, "mean bond length": {"bar": "missed, with an error in a change of 2.7% among films, against a bar of 2% and 22% for predicting no change", "least_change_taken_as_resolved": "4%"}, "mean coordination number": {"bar": "missed, with an error in a change of 13% (15% among films), against a bar of 10% and 69% for predicting no change", "least_change_taken_as_resolved": "17%"}}}, "atoms_in_the_cell": {"Ga": 10, "O": 63, "Sn": 24}, "density_g_per_cm3": 6.37, "youngs_modulus_gpa": 147.496, "mean_coordination": 5.647, "mean_bond_length_angstrom": 2.033, "formation_energy_ev_per_atom": -1.825, "bulk_modulus_gpa": 145.385, "shear_modulus_gpa": 55.411, "failures": [], "structure_from_the_learned_potential": {"cubic_cell_side_angstrom": 10.606, "positions_angstrom": {"Ga": [[9.81, 7.638, 4.434], [7.085, 4.549, 9.28], [3.762, 0.513, 6.827], [1.396, 4.302, 9.015], [7.84, 5.995, 1.715], [5.525, 3.765, 1.906], [4.315, 5.534, 8.572], [4.804, 0.307, 0.92], [10.555, 9.47, 1.673], [9.398, 2.337, 8.326]], "O": [[0.796, 10.164, 10.292], [8.226, 6.31, 6.234], [8.607, 9.145, 4.353], [4.153, 0.554, 2.645], [3.814, 7.171, 9.331], [0.934, 5.212, 7.46], [2.309, 1.923, 3.899], [4.174, 9.311, 0.238], [1.24, 0.158, 2.019], [8.454, 4.12, 5.023], [0.134, 6.101, 5.169], [0.397, 5.141, 10.364], [8.75, 7.506, 8.58], [6.698, 4.944, 2.694], [9.968, 8.144, 0.436], [8.115, 4.981, 0.145], [4.687, 1.586, 5.352], [7.666, 1.094, 4.575], [6.09, 1.153, 10.271], [3.07, 8.728, 3.559], [5.831, 9.314, 3.947], [3.758, 3.915, 2.116], [0.693, 2.55, 9.24], [10.416, 8.77, 5.797], [9.632, 5.36, 2.065], [8.898, 2.277, 10.195], [8.116, 1.315, 7.446], [1.72, 5.67, 2.494], [0.265, 3.417, 4.075], [0.166, 7.998, 2.852], [5.447, 3.819, 7.997], [8.845, 2.491, 2.069], [3.205, 4.186, 9.386], [2.59, 7.832, 6.241], [2.11, 0.078, 5.616], [5.911, 7.031, 5.891], [8.039, 6.922, 3.508], [2.827, 2.302, 6.982], [10.244, 1.039, 4.928], [0.937, 2.944, 1.326], [3.742, 6.444, 4.3], [6.163, 6.182, 8.927], [3.426, 1.445, 0.025], [4.739, 9.662, 6.365], [3.716, 5.352, 6.863], [2.498, 4.105, 5.024], [5.041, 1.13, 8.066], [2.68, 10.114, 8.205], [10.29, 10.401, 7.691], [0.954, 8.089, 8.638], [5.76, 3.828, 10.582], [5.683, 4.089, 4.891], [10.359, 2.945, 6.767], [6.096, 8.803, 8.865], [7.243, 7.672, 1.074], [2.054, 7.725, 0.881], [8.584, 4.124, 8.191], [8.272, 10.313, 9.834], [8.933, 10.27, 1.975], [7.48, 9.504, 6.896], [6.245, 2.081, 2.27], [4.859, 6.674, 1.403], [6.456, 10.252, 1.634]], "Sn": [[5.522, 7.73, 10.457], [7.135, 7.579, 7.472], [9.698, 3.803, 0.708], [2.013, 3.7, 2.961], [9.768, 9.049, 9.227], [9.655, 4.909, 6.562], [2.469, 0.001, 3.553], [4.627, 2.603, 9.441], [1.249, 2.255, 5.603], [1.318, 9.259, 6.946], [0.379, 6.601, 1.245], [6.777, 0.108, 8.441], [7.449, 8.88, 2.761], [2.087, 5.947, 5.808], [2.537, 8.733, 9.737], [5.789, 0.848, 3.865], [1.422, 1.386, 0.164], [6.967, 5.549, 4.705], [8.984, 10.408, 5.937], [4.422, 8.213, 5.153], [7.823, 1.023, 0.893], [9.06, 2.49, 4.043], [3.247, 6.99, 2.418], [4.33, 3.505, 6.122]]}}, "structure_relaxed_by_dft": {"cubic_cell_side_angstrom": 10.589, "positions_angstrom": {"Ga": [[9.785, 7.617, 4.431], [7.08, 4.537, 9.249], [3.747, 0.509, 6.824], [1.399, 4.287, 8.992], [7.84, 5.988, 1.713], [5.517, 3.765, 1.902], [4.317, 5.526, 8.564], [4.794, 0.309, 0.922], [10.538, 9.453, 1.663], [9.396, 2.309, 8.303]], "O": [[0.777, 10.143, 10.283], [8.215, 6.3, 6.228], [8.6, 9.153, 4.339], [4.143, 0.548, 2.651], [3.804, 7.164, 9.311], [0.937, 5.216, 7.448], [2.306, 1.92, 3.891], [4.161, 9.295, 0.24], [1.246, 0.159, 2.011], [8.437, 4.111, 5.019], [0.137, 6.082, 5.151], [0.408, 5.131, 10.349], [8.737, 7.492, 8.554], [6.685, 4.947, 2.696], [9.932, 8.114, 0.437], [8.104, 4.973, 0.138], [4.677, 1.584, 5.348], [7.652, 1.101, 4.576], [6.079, 1.163, 10.254], [3.068, 8.712, 3.545], [5.822, 9.292, 3.94], [3.743, 3.894, 2.107], [0.695, 2.53, 9.216], [10.379, 8.737, 5.814], [9.626, 5.344, 2.073], [8.882, 2.272, 10.173], [8.086, 1.318, 7.419], [1.72, 5.663, 2.495], [0.261, 3.422, 4.065], [0.17, 7.986, 2.853], [5.457, 3.813, 7.985], [8.826, 2.496, 2.06], [3.207, 4.171, 9.38], [2.578, 7.825, 6.219], [2.1, 0.071, 5.611], [5.893, 7.009, 5.884], [8.039, 6.915, 3.513], [2.817, 2.301, 6.979], [10.235, 1.036, 4.912], [0.926, 2.932, 1.327], [3.756, 6.424, 4.285], [6.158, 6.183, 8.914], [3.414, 1.444, 0.027], [4.739, 9.64, 6.366], [3.71, 5.344, 6.856], [2.498, 4.098, 5.014], [5.028, 1.135, 8.055], [2.671, 10.104, 8.203], [10.269, 10.408, 7.682], [0.949, 8.069, 8.625], [5.754, 3.828, 10.569], [5.673, 4.081, 4.883], [10.355, 2.944, 6.753], [6.084, 8.798, 8.858], [7.223, 7.664, 1.079], [2.048, 7.722, 0.88], [8.586, 4.115, 8.172], [8.251, 10.306, 9.812], [8.92, 10.268, 1.963], [7.471, 9.482, 6.882], [6.237, 2.071, 2.272], [4.845, 6.641, 1.385], [6.447, 10.226, 1.617]], "Sn": [[5.514, 7.722, 10.444], [7.112, 7.566, 7.46], [9.684, 3.799, 0.696], [2.001, 3.696, 2.954], [9.743, 9.036, 9.215], [9.645, 4.903, 6.549], [2.458, 10.587, 3.552], [4.624, 2.599, 9.433], [1.252, 2.251, 5.591], [1.305, 9.245, 6.941], [0.38, 6.588, 1.243], [6.757, 0.11, 8.417], [7.445, 8.876, 2.755], [2.088, 5.938, 5.793], [2.531, 8.718, 9.72], [5.779, 0.847, 3.866], [1.416, 1.378, 0.167], [6.957, 5.539, 4.7], [8.963, 10.401, 5.923], [4.415, 8.197, 5.144], [7.806, 1.03, 0.889], [9.049, 2.491, 4.029], [3.244, 6.977, 2.411], [4.322, 3.5, 6.115]]}}, "run_times": ["melt and quench on the learned potential PET-MAD-S 1.6 (with VASP's single points, to correct its pressure), 6 runs (97 to 102 atoms): 1,896 to 4,097 s each on 16 vCPUs (AMD EPYC, Intel Xeon).", "r²SCAN+rVV10 relaxation in VASP, 6 runs (97 to 102 atoms): 831 to 5,729 s each on 16 vCPUs (AMD EPYC, Intel Xeon).", "r²SCAN response to a field in VASP, 4 runs (97 to 102 atoms): 2,050 to 3,262 s each on 16 vCPUs (AMD EPYC, Intel Xeon).", "r²SCAN+rVV10 force constants in VASP, 4 runs (97 to 102 atoms): 1,554 to 1,872 s each on 16 vCPUs (AMD EPYC, Intel Xeon).", "r²SCAN+rVV10 elastic constants in VASP, 5 runs (97 to 102 atoms): 1,982 to 2,722 s each on 16 vCPUs (AMD EPYC, Intel Xeon).", "HSE06 levels in VASP, 4 runs (97 to 102 atoms): 248 to 545 s each on 16 vCPUs (AMD EPYC).", "r²SCAN optical spectrum in VASP, 4 runs (97 to 102 atoms): 1,118 to 2,251 s each on 16 vCPUs (AMD EPYC, Intel Xeon).", "r²SCAN+rVV10 elastic constants in VASP, with no result: 2,890 s on 16 vCPUs (AMD EPYC)."]}